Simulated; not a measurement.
{"formula": "Mo3Te4", "space_group": "R-3", "property": "surface energy and work function", "of": {"face": "(1 0 -1 1)", "termination": "Te, with Te at 0.70 Å and Mo at 0.95 Å beneath it as cut"}, "method": {"name": "r²SCAN on a slab", "program": "dft", "known_error": "In our r²SCAN tests, work functions were 0.2 eV too low on average and up to 0.7 (37 faces of 16 crystals), and five elements' mean surface energies within 21% of measurement; compounds' are untested."}, "notes": ["The surface stress is rough: in our test on one face of a metal, it went from 0.8 to 1.9 N/m with the mesh and the thickness.", "The cut breaks 3.9 Mo–Te (2.89 Å) bonds per nm², for the two new faces together.", "The slab is bare and stoichiometric. A learned potential (PET-OMat) chose its cut and starting positions, from which r²SCAN relaxed it. A reconstruction may have been missed, and no other thickness was tried.", "The values leave out spin–orbit coupling."], "caution": "Some of these results are doubtful; see the notes after them.", "structure": {"cell": {"a": 10.367, "c": 11.922}, "sites": [["Mo", "18f", 0.0132, 0.155, 0.4049], ["Te", "6c", 0, 0, 0.2149], ["Te", "18f", 0.0091, 0.371, 0.2536]], "relaxed_in": "r²SCAN", "starting_structure": "a measured one from the Crystallography Open Database", "slab": {"atoms": 28, "thickness_A": 14.3, "surface_cell": {"a": 7.18, "b": 7.18, "gamma": 92.4}}}, "values": {"surface_energy_J_per_m2": 0.27, "work_function_eV": 5.07, "tensile_surface_stress_averaged_over_directions_N_per_m": 0.4, "outer_atoms_move_out_from_slab_middle_A": {"Te": -0.01}}, "ground_state": {"method": "r²SCAN", "program": "dft", "energy_above_hull_meV_per_atom": 0, "magnetic_order": "none"}, "notes_on_the_results": {"notes": ["The atoms of so soft a crystal can stay where the learned potential left them, with forces under the limit, so the outer atoms' moves are unsure.", "The remaining notes are on the crystal's structure and ground state.", "Its volume ends 6% larger than in the measured structure from which it began, which is beyond the usual error."]}, "run_times": {"this_property": ["The learned potential PET-OMat, first guess at the structure, which DFT may not use (14 atoms): 5 s on 4 vCPUs (AMD EPYC).", "The learned potential PET-OMat, screening and relaxations of candidate slabs, 3 runs (at most 112 atoms): from 49 s (1 face) to 4.6 min (15 faces) on 16 vCPUs (AMD EPYC), summing to 6.5 min.", "r²SCAN relaxation in a fixed cell, 3 runs (cell with vacuum): from 65 s (28 atoms, 36 k-points, 6 steps) to 1.9 min (42 atoms, 24 k-points, 8 steps) on 16 vCPUs (AMD EPYC), summing to 4.1 min.", "r²SCAN single point, 6 runs: from 45 s (14 atoms, 624 k-points) to 88 s (42 atoms, 48 k-points, cell with vacuum) on 16 vCPUs (AMD EPYC), summing to 5.6 min.", "Together these used 4.3 vCPU-hours.", "These runs were for 3 cuts of its faces together."]}}